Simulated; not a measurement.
{"formula": "In2Ga3Sn", "space_group": "C2/c", "property": "plasma frequency and Fermi velocity", "method": {"name": "r²SCAN", "program": "The DFT code and BoltzTraP2 26.3.1", "known_error": "In our tests on 28 metals, its plasma frequencies missed the measured ones by 13% in the median and were mostly too high, most of all in the magnets Fe and FeSn, at 1.7 and 2.6 times the measured."}, "notes": ["BoltzTraP2 interpolated the bands from 12690 irreducible k-points. The sums over the Fermi surface are at 300 K, without spin–orbit coupling. The plasma frequency is Drude's, unscreened. All electrons are taken to have one mean free path λ, which isn't calculated. Correlations that make electrons heavier are left out.", "The remaining notes are on the crystal's structure and ground state.", "r²SCAN puts grey tin, the reference for Sn, about 0.1 eV per atom too far below white tin, the metal (against the real difference in Mehl et al., arXiv:2010.07168). So a metal's formation energy can be about 0.1 eV too high for each Sn atom, as our fit to measured intermetallics also finds, with a wide scatter. That changes its energy above the hull only where elemental Sn is a competing phase."], "caution": "The crystal's structure or ground state is in some doubt; see the notes after the results.", "values": {"plasma_frequency_eV": 8.08, "rms_fermi_velocity_1e5_m_per_s": 11.9, "resistivity_times_mean_free_path_1e-16_ohm_m2": 9.41, "lowest_plasma_frequency_eV": 7.44, "highest_plasma_frequency_eV": 8.41, "resistivity_times_mean_free_path_along_best_axis_1e-16_ohm_m2": 8.62, "resistivity_times_mean_free_path_along_worst_axis_1e-16_ohm_m2": 11.0}, "structure": {"cell": {"a": 5.711, "b": 9.522, "c": 10.449, "beta": 106.41}, "sites": [["In", "8f", 0.0813, 0.113, 0.4057], ["Ga", "4e", 0, 0.8279, 0.25], ["Ga", "8f", 0.1014, 0.3651, 0.9574], ["Sn", "4e", 0, 0.4127, 0.25]], "relaxed_in": "r²SCAN", "starting_structure": "a calculated one from the Alexandria database"}, "ground_state": {"method": "r²SCAN", "program": "dft", "energy_above_hull_meV_per_atom": 125, "magnetic_order": "none"}, "notes_on_the_results": {"notes": ["The plasma frequency is 8.41 eV along b, 8.34 at 2° from a and 7.44 at 2° from the normal to the ab plane, with a root mean square of 8.08. On their own k-mesh, these sums have 0.40 states per eV and atom at the Fermi level.", "The resistivity times λ is 8.62 × 10⁻¹⁶ Ω m² along b, 8.91 at 2° from a and 11.0 at 2° from the normal to the ab plane, with a harmonic mean of 9.41.", "The remaining notes are on the crystal's structure and ground state.", "Started from a learned potential's guess instead, DFT relaxes the crystal into another form, with space group C2/c and 22.68 Å³ per atom, which is 42 meV per atom lower, and which the energy above the hull doesn't count."]}, "run_times": {"this_property": ["r²SCAN single point with band energies, 19 runs (12 atoms, 168 k-points): from 15 s (bands at 88 k-points) to 1.7 min (bands at 1,586 k-points) on 16 vCPUs (AMD EPYC), summing to 18 min.", "BoltzTraP2, band interpolation and Boltzmann transport, 4 runs (12 atoms, 11 bands): from 19 s (88 irreducible k-points) to 27 s (600 irreducible k-points) on 4 vCPUs (AMD EPYC), summing to 97 s.", "BoltzTraP2, band interpolation and Boltzmann transport, 2 runs (12 atoms, 11 bands): 85 s (4,566 irreducible k-points) and 6.6 min (12,690 irreducible k-points) on 32 vCPUs (AMD EPYC).", "Together these used 9.2 vCPU-hours."]}}